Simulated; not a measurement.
{"formula": "Pt2AgSn", "space_group": "Fm-3m", "property": "plasma frequency and Fermi velocity", "method": {"name": "r²SCAN", "program": "The DFT code and BoltzTraP2 26.3.1", "known_error": "In our tests on 28 metals, its plasma frequencies missed the measured ones by 13% in the median and were mostly too high, most of all in the magnets Fe and FeSn, at 1.7 and 2.6 times the measured."}, "notes": ["BoltzTraP2 interpolated the bands from 256 irreducible k-points. The sums over the Fermi surface are at 300 K, without spin–orbit coupling. The plasma frequency is Drude's, unscreened. All electrons are taken to have one mean free path λ, which isn't calculated. Correlations that make electrons heavier are left out."], "values": {"plasma_frequency_eV": 7.83, "rms_fermi_velocity_1e5_m_per_s": 10.3, "resistivity_times_mean_free_path_1e-16_ohm_m2": 8.29}, "structure": {"cell": {"a": 6.47}, "sites": [["Pt", "8c", 0.25, 0.25, 0.25], ["Ag", "4a", 0, 0, 0], ["Sn", "4b", 0.5, 0.5, 0.5]], "relaxed_in": "r²SCAN", "starting_structure": "a calculated one from the Alexandria database"}, "ground_state": {"method": "r²SCAN", "program": "dft", "energy_above_hull_meV_per_atom": 116, "magnetic_order": "none"}, "notes_on_the_results": {"notes": ["On their own k-mesh, these sums have 0.38 states per eV and atom at the Fermi level."]}, "run_times": {"this_property": ["r²SCAN single point with band energies, 5 runs (4 atoms, 9×9×9 k-mesh): from 8 s (bands at 47 k-points) to 17 s (bands at 320 k-points) on 4 vCPUs (Intel Xeon), summing to 60 s.", "BoltzTraP2, band interpolation and Boltzmann transport, 3 runs (4 atoms, 3 bands): from 8 s (104 irreducible k-points) to 9 s (256 irreducible k-points) on 4 vCPUs (AMD EPYC), summing to 26 s.", "Together these used 5.7 vCPU-minutes."]}}